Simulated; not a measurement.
{"formula": "BiScBr6", "space_group": "C2", "property": "refractive index and optical absorption", "method": {"name": "r²SCAN+rVV10 by independent particles, moved to HSE06's gap, without excitons, local fields, phonons or spin–orbit coupling", "program": "dft", "known_error": "In our tests on 54 crystals with direct gaps over 1.2 eV, it missed the refractive index measured below the gap by 3% on average, while Abbe numbers were about a quarter too high, and absorption near the edge was often only half the measured."}, "notes": ["Local fields would lower the index and the absorption most for light polarised perpendicular to its layers. In our tests on four layered semiconductors, that index less the one within the layers was 0.2 to 0.6 too high, so a large birefringence may be half the real one, and a small one many times too small or of the wrong sign. If p, d or f levels of Bi form a band edge, spin–orbit coupling mixes them, which can brighten a weak or forbidden transition, though not one that parity forbids.", "The onsets share the error of HSE06's gap. In our tests on 56 compounds of Tl, Pb or Bi, HSE06 without spin–orbit coupling missed the measured gap by 0.5 eV on average, and was usually too wide.", "Coordinates of k are in the reciprocal axes of the conventional cell.", "The remaining notes are on the crystal's structure and ground state.", "Without spin–orbit coupling, the gap in r²SCAN+rVV10 of a compound of Pb, Bi or Po can be far wider than the real one, as it is in PbTe and Bi₂Te₃.", "With spin–orbit coupling a gap in r²SCAN+rVV10 is usually too narrow, so it needn't be nearer the real one than the gap without."], "caution": "Some of these results are doubtful; see the notes after them.", "values": {"refractive_index_at_long_wavelengths": 2.11, "electronic_permittivity": 4.45, "refractive_index_at_589_nm": 2.2, "refractive_index_at_589_nm_by_polarisation": {"perpendicular to the ab plane": 2.13, "along a": 2.24, "along b": 2.24}, "birefringence_at_long_wavelengths": 0.084, "birefringence_at_589_nm": 0.103, "abbe_number": 16, "onset_of_direct_absorption_at_1_per_μm_eV": 4.21, "onset_above_band_gap_eV": 0.06, "onset_of_direct_absorption_at_10_per_μm_eV": 4.24, "direct_absorption_at_589_nm_per_μm": 0, "efficiency_of_an_ideal_solar_cell_0.5_μm_thick_by_direct_absorption_percent": 0.0}, "structure": {"cell": {"a": 6.936, "b": 12.03, "c": 6.701, "beta": 110.01}, "sites": [["Bi", "2a", 0, 0, 0], ["Sc", "2a", 0, 0.3324, 0], ["Br", "4c", 0.2346, 0.1777, 0.2519], ["Br", "4c", 0.2309, 0.3322, 0.7559], ["Br", "4c", 0.2371, 0.4874, 0.2486]], "relaxed_in": "r²SCAN+rVV10", "starting_structure": "a guess, made by putting other elements into another crystal's structure, and relaxing or resizing it with learned potentials"}, "ground_state": {"method": "r²SCAN+rVV10", "program": "dft", "energy_above_hull_meV_per_atom": 3, "magnetic_order": "none"}, "notes_on_the_results": {"notes": ["Every transition is moved up by 0.82 eV, which makes the least direct gap 4.21 eV, as in HSE06. The band gap in HSE06 is 4.15 eV, and without phonons nothing is absorbed between the two.", "The transition across r²SCAN+rVV10's least direct gap, at a point near k = (0.16, 0.38, 0.18), is weak: its Kane energy 2|p|²/m is 0.99 eV, as a mean over polarisations. The first transition at that point whose mean Kane energy is 1 eV or more lies 0.89 eV higher. But absorption is strong just above that gap, so the transition across the least direct gap doesn't describe the edge.", "The polarisations' onsets lie close together: their spread, from where one reaches 1 per μm to where all do, is 0.08 eV.", "Up to 11 eV, the mean ε₂, smoothed by 0.1 eV, has peaks of 5.1 at 4.4 eV, 7.9 at 5.3 eV and 7.6 at 5.9 eV.", "Spin–orbit coupling, which is left out, narrows the least direct gap by 1.03 eV, and may move the onsets by as much. A solar cell's efficiency could be far from this one."]}, "run_times": {"this_property": ["HSE06 single point with band energies (8 atoms, 3×3×3 k-mesh, bands at 9 k-points): 17 s on 16 vCPUs (AMD EPYC).", "r²SCAN+rVV10 single point with independent-particle optics (8 atoms, 80 k-points, 85 bands, k·p interpolation between the k-points): 91 s on 4 vCPUs (Intel Xeon).", "r²SCAN+rVV10 single point with independent-particle optics (8 atoms, 80 k-points, 1 k-point for the optics, 24 empty bands): 55 s on 4 vCPUs (Intel Xeon).", "Together these used 14 vCPU-minutes."]}}